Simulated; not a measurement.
{"reaction": "PdCp(allyl) + NH3 → Pd(allyl)(NH2) + CpH", "what": "Exchange of Cp in (allyl)(cyclopentadienyl)palladium with NH3, in the gas", "ligands": {"Cp": "cyclopentadienyl", "allyl": "allyl", "NH2": "amido"}, "about": "Each species is calculated as one uncharged molecule in vacuum, in its lowest form found, whatever its form in a real solid, liquid or vapour. Molecules are chosen to fill series, and some have never been made.", "series": ["Exchange of Cp in PdCp(allyl) with a co-reactant, in the gas"], "method": {"program": "The DFT code, in Gaussian basis sets, with all electrons and scalar relativity (X2C).", "structures": "Shapes, conformers and spins were searched with the learned potential OrbMol-v2. The lowest few of each spin were then relaxed in PBE0-D3(BJ), which also gave the harmonic vibrations. That used x2c-TZVPPall on C and H, and the energies' basis on other atoms.", "energies": "Single points on those structures, each with a search for lower electronic states, in x2c-TZVPPall (quadruple zeta from K on) with added diffuse functions, and with no counterpoise correction. Open shells are unrestricted, and so is a singlet where that lowers it. Each species has the spin that is lowest in ωB97M-V, which is the main method. ωB97M(2) is a double hybrid. Its second-order term can fail badly for a partly filled d shell, above all in the first row.", "CCSD(T)": "On restricted Hartree–Fock orbitals, in x2c-TZVPPall, plus MP2's change on going to x2c-QZVPPall with added diffuse functions. Hf to Hg instead have cc-pwCVTZ-PP and cc-pwCVQZ-PP, with core potentials. The valence is correlated, with any shells just under it, and the rest is frozen. It isn't extrapolated to a complete basis.", "thermal_terms": "An ideal gas at 1 bar, of rigid rotors with PBE0-D3(BJ)'s unscaled harmonic vibrations. The entropy of modes under about 100 cm⁻¹ is damped by Grimme's formula. Only one conformer counts, so entropies and free energies of floppy molecules are rough. All the methods share these terms, and the spin–orbit shift.", "charges_and_bond_orders": "Intrinsic charges and spin populations come from the DFT code's own form of intrinsic atomic orbitals, and bond orders are Wiberg–Mayer indices in similar orbitals.", "spin_orbit_coupling": "Its shift is that of self-consistent two-component PBE0, in a triple-zeta basis with spin–orbit core potentials on heavy atoms. A light degenerate radical has its first-order lowering instead, and a free F, Cl or Br atom has its hydride's shift plus that lowering (an atom's from the DFT code's built-in PBE atom)."}, "check_against_measurements": "This reaction counts as unchecked, as the check had too few cases like it. On 30 measured exchange enthalpies (nearly all the mean, per ligand, of replacing all of a centre's halides, methyls or hydrides with HF or water), ωB97M-V is off by a mean of 5 kJ/mol (11%), and passes the marks that were set beforehand.", "check_of_the_search": "Of 139 random reactions that were searched again, with 2.5 times the effort and other random starts, 0 of 263 species and 2 of 32 saddles came out over 4 kJ/mol lower. The largest fall in a barrier was 41 kJ/mol (13%). The reaction enthalpies moved by a mean of 0.1 kJ/mol (0.04%). That leaves out 1 whose repeat hadn't ended.", "products_less_reactants": {"enthalpy_at_298_K_kJ_per_mol": {"ωB97M-V": 138.5, "PBE0-D3(BJ)": 131.4, "r²SCAN-D4": 124.3, "ωB97M(2)": 147.4, "CCSD(T)": 136.0}, "agreement": "The 5 values agree on its sign. They span 23 kJ/mol, or 17% of ωB97M-V's.", "its_parts_kJ_per_mol": {"ωB97M-V electronic energy": 140.8, "spin–orbit shift": -0.1, "PBE0-D3(BJ) zero-point energy": 1.0, "heating to 298 K": -3.2}, "PBE0-D3(BJ)_entropy_at_298_K_J_per_mol_K": 32, "ωB97M-V_Gibbs_energy_at_1_bar_kJ_per_mol": {"298 K": 129, "500 K": 122, "700 K": 115}, "D3(BJ)_dispersion's_part_of_PBE0's_value_kJ_per_mol": 8.4}, "barrier": {"path": "One step, in the reactant's spin, in which one molecule of the co-reactant binds to the centre, and passes a hydrogen to the leaving ligand's donor atom. No other mechanism was searched, and one may be faster. Any complex of the two reactants isn't calculated here. Where a Lewis acid meets a base such as NH3 or H2O, the barrier from their complex can be higher by 100 kJ/mol or more.", "search": "It's the lowest found in 24 tries with the learned potential OrbMol-v2, refined in PBE0-D3(BJ). It was followed downhill to both sides in PBE0-D3(BJ) too.", "check_against_measurements": "This kind of step is unchecked, as the check had no such case. A check on 9 measured activation energies (of β-hydride elimination from alkyls of B, Al and Ga, and of the decay of SiH4, Si2H6 and GeH4) missed its marks, as only 5 gave a saddle in PBE0. With ωB97M-V added for such saddles, 9 of the same cases give one, and ωB97M-V is off by a mean of 10 kJ/mol (6.3%), and most on Si2H6, whose saddle lies under its products. Its changes between like molecules are 83% off, and too few are clear for a verdict.", "notes": ["In enthalpy the saddle lies below the separate products, so parting those takes more than this barrier."], "from_the_separate_reactants_to_the_saddle_without_tunnelling": {"enthalpy_at_298_K_kJ_per_mol": {"ωB97M-V": 88.9, "PBE0-D3(BJ)": 73.5, "r²SCAN-D4": 64.1, "ωB97M(2)": 94.4, "CCSD(T)": 90.0}, "agreement": "The 5 values agree on its sign. They span 30 kJ/mol, or 34% of ωB97M-V's.", "its_parts_kJ_per_mol": {"ωB97M-V electronic energy": 96.2, "spin–orbit shift": -0.1, "PBE0-D3(BJ) zero-point energy": -2.2, "heating to 298 K": -5.0}, "PBE0-D3(BJ)_entropy_at_298_K_J_per_mol_K": -153, "ωB97M-V_Gibbs_energy_at_1_bar_kJ_per_mol": {"298 K": 135, "500 K": 166, "700 K": 197}, "D3(BJ)_dispersion's_part_of_PBE0's_value_kJ_per_mol": -12.9}, "saddle_in_PBE0-D3(BJ)": {"imaginary_wavenumber_cm⁻¹": 531, "breaking": [{"bond": "N–H", "length_Å": 1.57, "order": 0.26}, {"bond": "Pd–C", "length_Å": 3.134, "order": 0.0}], "forming": [{"bond": "C–H", "length_Å": 1.218, "order": 0.59}, {"bond": "Pd–N", "length_Å": 2.05, "order": 0.48}], "moving_hydrogen's_intrinsic_charge_e": 0.25, "centre's_intrinsic_charge_e": 0.66, "atoms_Å": "Pd 0.000 0.000 0.000; C -2.325 -1.260 -1.683; C -1.753 -2.600 -1.569; C -0.405 -2.537 -1.693; C -0.032 -1.172 -2.009; C -1.191 -0.409 -2.050; H -3.286 -1.106 -2.166; H -2.321 -3.483 -1.306; H 0.292 -3.353 -1.568; H 0.932 -0.876 -2.395; H -1.271 0.601 -2.428; C 2.051 0.606 -0.392; C 1.888 0.228 0.942; C 0.882 0.849 1.712; H 1.879 1.634 -0.696; H 2.705 0.028 -1.033; H 2.331 -0.699 1.292; H 0.680 1.908 1.583; H 0.632 0.445 2.685; N -1.886 -0.234 0.767; H -2.452 -0.946 -0.512; H -1.881 -0.572 1.724; H -2.362 0.664 0.803"}}, "rates": {"method": "Transition-state theory for this one path, with no tunnelling or recrossing, for a free precursor molecule in 100 Pa of the co-reactant. It's capped where the step or its reverse would outrun the collisions of hard spheres 5 Å across. Where the two bind by over about 90 kJ/mol, most of the precursor can be held as their complex, and reacts more slowly than this. It's the forward rate alone, in the high-pressure limit, so a small molecule at a reactor's pressure can be far slower, and a surface far faster. The rates aren't checked against measurements, and an error of 10 kJ/mol changes one 8-fold at 300 °C. The methods share their entropies, whose error can be tenfold too, and isn't in the spread.", "200 °C": {"log10_of_the_rate_per_s": {"ωB97M-V": -7.9, "PBE0-D3(BJ)": -6.2, "r²SCAN-D4": -5.3, "ωB97M(2)": -8.5, "CCSD(T)": -8.0}, "spread_across_methods_in_powers_of_ten": 3.2, "in_ωB97M-V": {"set_by": "the saddle", "ΔH_kJ_per_mol": 89, "log10_of_the_prefactor_of_exp(−ΔH/RT)_per_s": 2.0}}, "300 °C": {"log10_of_the_rate_per_s": {"ωB97M-V": -6.1, "PBE0-D3(BJ)": -4.7, "r²SCAN-D4": -3.8, "ωB97M(2)": -6.6, "CCSD(T)": -6.2}, "spread_across_methods_in_powers_of_ten": 2.8, "in_ωB97M-V": {"set_by": "the saddle", "ΔH_kJ_per_mol": 90, "log10_of_the_prefactor_of_exp(−ΔH/RT)_per_s": 2.1}}, "400 °C": {"log10_of_the_rate_per_s": {"ωB97M-V": -4.8, "PBE0-D3(BJ)": -3.6, "r²SCAN-D4": -2.9, "ωB97M(2)": -5.2, "CCSD(T)": -4.9}, "spread_across_methods_in_powers_of_ten": 2.3, "in_ωB97M-V": {"set_by": "the saddle", "ΔH_kJ_per_mol": 90, "log10_of_the_prefactor_of_exp(−ΔH/RT)_per_s": 2.2}}}, "species": [{"species": "PdCp(allyl)", "name": "(allyl)(cyclopentadienyl)palladium", "formula": "C8H10Pd", "spin": "singlet", "spins_tried": ["singlet", "triplet"], "starts_relaxed": {"by the learned potential": 38, "by DFT, until clearly higher": 3}, "in_PBE0-D3(BJ)": {"bonds_to_the_centre": [{"ligand": "Cp", "count": 1, "binds": "by 5 of its 5 possible donor atoms", "distances_Å": {"Pd–C": [2.273, 2.274, 2.287, 2.411, 2.414]}, "sum_of_those_bonds'_orders": 0.74, "ligand's_intrinsic_charge_e": -0.51}, {"ligand": "allyl", "count": 1, "binds": "by 3 of its 3 possible donor atoms", "distances_Å": {"Pd–C": [2.066, 2.117, 2.117]}, "sum_of_those_bonds'_orders": 1.34, "ligand's_intrinsic_charge_e": -0.2}], "angles_degrees": {"Cp–Pd–allyl": [175]}, "centre's_charge_e": {"intrinsic": 0.72, "Bader": 0.37}, "dipole_moment_D": 1.22, "highest_filled_level_eV": -5.47, "orbital_gap_eV": 4.35, "zero_point_energy_kJ_per_mol": 405.0, "entropy_at_298_K_J_per_mol_K": 392, "strongest_harmonic_infrared_bands_[cm⁻¹,km/mol]": [[283, 16], [567, 17], [784, 95], [1040, 33], [1399, 22]], "atoms_Å": "Pd 0.000 0.000 0.000; C -2.077 -0.311 -0.872; C -1.760 -1.613 -0.356; C -0.640 -2.080 -1.038; C -0.251 -1.075 -1.988; C -1.200 -0.026 -1.947; H -2.914 0.297 -0.563; H -2.281 -2.114 0.445; H -0.127 -3.014 -0.868; H 0.566 -1.159 -2.688; H -1.220 0.848 -2.577; C 1.998 0.525 0.461; C 1.187 0.497 1.616; C 0.067 1.357 1.624; H 2.177 1.463 -0.053; H 2.764 -0.231 0.332; H 1.295 -0.287 2.357; H 0.136 2.342 1.174; H -0.678 1.251 2.403"}}, {"species": "NH3", "name": "ammonia", "formula": "H3N", "smiles": "N", "spin": "singlet"}, {"species": "Pd(allyl)(NH2)", "name": "(allyl)(amido)palladium", "formula": "C3H7NPd", "spin": "singlet", "spins_tried": ["singlet", "triplet"], "starts_relaxed": {"by the learned potential": 38, "by DFT, until clearly higher": 3}, "in_PBE0-D3(BJ)": {"bonds_to_the_centre": [{"ligand": "allyl", "count": 1, "binds": "by 3 of its 3 possible donor atoms", "distances_Å": {"Pd–C": [2.075, 2.086, 2.138]}, "sum_of_those_bonds'_orders": 1.35, "ligand's_intrinsic_charge_e": -0.12}, {"ligand": "NH2", "count": 1, "distances_Å": {"Pd–N": 1.92}, "bond_order": 0.76, "relaxed_force_constant_N_per_m": 306, "ligand's_intrinsic_charge_e": -0.41}], "angles_degrees": {"N–Pd–allyl": [168]}, "centre's_charge_e": {"intrinsic": 0.53, "Bader": 0.41}, "dipole_moment_D": 1.74, "highest_filled_level_eV": -6.28, "orbital_gap_eV": 4.54, "zero_point_energy_kJ_per_mol": 252.9, "entropy_at_298_K_J_per_mol_K": 343, "strongest_harmonic_infrared_bands_[cm⁻¹,km/mol]": [[570, 49], [615, 75], [635, 23], [939, 22], [1551, 27]], "atoms_Å": "Pd 0.000 0.000 0.000; C 0.451 1.947 0.558; C -0.029 1.938 -0.772; C 0.629 1.131 -1.703; H -0.158 2.388 1.338; H 1.518 1.928 0.757; H -1.027 2.305 -0.986; H 1.704 0.992 -1.659; H 0.165 0.932 -2.661; N -0.219 -1.610 1.023; H -1.121 -1.953 1.323; H 0.493 -2.071 1.572"}}, {"species": "CpH", "name": "cyclopentadiene", "formula": "C5H6", "smiles": "C1=CCC=C1", "spin": "singlet"}], "run_times": ["search over shapes, conformers and spins, with the learned potential OrbMol-v2, 4 runs (4 to 19 atoms): 11 to 121 s each on 4 vCPUs (AMD EPYC, Intel Xeon).", "PBE0-D3(BJ) relaxations and vibrations, in the DFT code (19 atoms): 261 s on 8 vCPUs (AMD EPYC).", "single points in four functionals, with PBE0's charges and bond orders, in the DFT code, 2 runs (19 to 23 atoms): 153 to 294 s each on 8 vCPUs (AMD EPYC).", "PBE0-D3(BJ) relaxations and vibrations, in the DFT code, 3 runs (4 to 12 atoms): 7 to 424 s each on 4 vCPUs (AMD EPYC).", "single points in four functionals, with PBE0's charges and bond orders, in the DFT code, 3 runs (4 to 12 atoms): 15 to 252 s each on 4 vCPUs (AMD EPYC).", "PBE0 single points without and with spin–orbit coupling, in the DFT code, 2 runs (19 to 23 atoms): 12 to 26 s each on 8 vCPUs (AMD EPYC).", "CCSD(T) in a triple-zeta basis, and MP2 in a quadruple-zeta one, in the DFT code (19 atoms): 344 s on 32 vCPUs (AMD EPYC).", "PBE0 single points without and with spin–orbit coupling, in the DFT code, 3 runs (4 to 12 atoms): 3 to 22 s each on 4 vCPUs (AMD EPYC).", "CCSD(T) in a triple-zeta basis, and MP2 in a quadruple-zeta one, in the DFT code (4 atoms): 3 s on 4 vCPUs (AMD EPYC).", "CCSD(T) in a triple-zeta basis, and MP2 in a quadruple-zeta one, in the DFT code (12 atoms): 78 s on 16 vCPUs (AMD EPYC).", "CCSD(T) in a triple-zeta basis, and MP2 in a quadruple-zeta one, in the DFT code (11 atoms): 24 s on 8 vCPUs (AMD EPYC).", "search for the saddle point, with the learned potential OrbMol-v2 (23 atoms): 561 s on 4 vCPUs (AMD EPYC).", "PBE0-D3(BJ) saddle search and vibrations, in the DFT code (23 atoms): 960 s on 8 vCPUs (AMD EPYC).", "CCSD(T) in a triple-zeta basis, and MP2 in a quadruple-zeta one, in the DFT code (23 atoms): 34 s on one H200."]}